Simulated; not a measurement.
{"formula": "Be3Al2Si6O18", "space_group": "P6/mcc", "property": "the electronic and static permittivities, Born charges and optical vibrations at Γ", "method": {"name": "the dielectric response, starting from the crystal as relaxed in BLYP", "program": "our DFT code", "run_in": "BLYP", "as_run": ["Our DFT code calculated the response to a field and the vibrations at Γ by perturbation theory in BLYP, for the relaxed crystal."], "by_quantity": ["birefringence: BLYP, of the electrons alone, at long wavelengths; in size", "refractive index: BLYP, of the electrons alone, at long wavelengths"], "in_general": "Perturbation theory gives the electronic permittivity and, except in most magnets, the Born charges. Where it can't take the ground state's functional, another stands in. Harmonic vibrations give the ions' part. Against measurements, r²SCAN's electronic permittivity was typically 5% off (HSE06's 2%), at worst 31% high or 66% low, and the top frequency 3%. Across 120 crystals, r²SCAN's static permittivity was typically 4% off below 20, and 21% above. Our DFT code gives the electrons' response and force constants. A repeat uses VASP. Our own scripts take slopes where runs give only forces or Berry phases, impose symmetry and sum rules, find the modes, and apply Gonze and Lee's formulas."}, "notes": ["Our DFT code calculated the response to a field and the vibrations at Γ by perturbation theory in BLYP, for the relaxed crystal."], "values": {"electronic_permittivity": 2.5, "static_permittivity": 5.7, "refractive_index": 1.581, "birefringence": 0.005, "lowest_optical_vibration_at_Γ_in_cm⁻¹": 134, "highest_vibration_at_Γ_without_the_longitudinal_shift_in_cm⁻¹": 1198, "highest_vibration_at_Γ_with_the_longitudinal_shift_in_cm⁻¹": 1232}, "structure": {"cell": {"a": 9.347, "c": 9.295}, "sites": [["Be", "6f", 0.5, 0, 0.25], ["Al", "4c", "1/3", "2/3", 0.25], ["Si", "12l", 0.1147, 0.3864, 0], ["O", "12l", 0.0739, 0.765, 0], ["O", "24m", 0.1443, 0.4977, 0.1456]], "relaxed_in": "BLYP", "starting_structure": "a measured one from the Crystallography Open Database"}, "notes_on_the_results": {"notes": ["Electronic permittivity ε∞, with the ions held: 2.50 in the plane of a and b and 2.49 along c, with a mean of 2.50. Well below the gap and above the vibrations, the mean gives a refractive index of 1.581, and the birefringence is 0.005, with the lower index for a field along c.", "Born charges in e, as means over directions: Be +1.90 (principal values +1.32, +2.15 and +2.23), Al +3.07, Si +3.39 (principal values +3.06, +3.12 and +3.98), O1 −1.80 (principal values −3.31, −1.05 and −1.04), O2 −1.78 (principal values −2.43, −1.81 and −1.10).", "Static permittivity, with the ions free and the cell held: 5.60 in the plane of a and b and 5.85 along c, with a mean of 5.68. Of the 3.18 that the ions add to the mean, 1.02 comes from the vibration at 462 cm⁻¹ (kinetic energy 62% O, 19% Al and 18% Si), 0.30 from that at 412 cm⁻¹ (68% O, 18% Be and 13% Si) and 0.28 from that at 855 cm⁻¹ (54% O and 45% Si). The lowest vibration that adds 0.1 or more is at 203 cm⁻¹ (93% O), and adds 0.10. The polar vibrations' mean frequency, weighted by what each adds and taken over inverse squares, is 443 cm⁻¹.", "Optical vibrations at Γ, without the longitudinal shift, run from 134 to 1198 cm⁻¹, and number 171. The lowest one's kinetic energy is 76% O and 18% Si, and the highest one's 80% O and 16% Si. With the field that a long polar wave brings, the highest frequency in any direction is 1232 cm⁻¹, and that vibration's kinetic energy is 71% O and 27% Si."]}, "run_times": {"this_calculation": ["Our DFT code, BLYP DFPT Γ-point phonons, permittivity and Born charges with their ground state (58 atoms, 3×3×3 k-mesh): 5.9 min on 16 vCPUs (AMD EPYC)."]}}